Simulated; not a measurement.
{"formula": "Ag2BiCl6", "space_group": "P4_2/mnm", "property": "orbital make-up of the electronic states", "method": {"name": "r²SCAN+rVV10, with Löwdin's projections of the states", "program": "our DFT code", "known_error": "In our tests on 61 crystals, our DFT code and VASP agreed within 0.05 eV on a centre and 1 point on a share nine times in ten, but another choice of orbitals often changes a share by 10 to 60% of itself, and typically moves a centre by 0.1 eV, or by 0.3 for an early metal's d and 0.7 for a metal's p."}, "notes": ["Our DFT code projects the states on free atoms' orbitals, made orthogonal by Löwdin's method, and our own script averages over energy, so counts and shares are approximate.", "A shell's centre is the mean energy of the middle 80% of its filled states, over all its element's atoms, and its marks are the means around their 10% and 90% points. Its count includes its share of the bonds, so a formally empty shell has one too.", "Energies are from the Fermi level, and states are counted down to −12 eV, or −17 for Bi 6s, Bi 6p and Cl 3p. A shell may have gaps between its marks, so its centre is a mean and needn't be a level. Weight in a distant band can pull a mark far out, and the centre too.", "Densities of states are of both spins, and are converged to about 5%, except beside narrow peaks and in dips. Those at the Fermi level are averaged over about 0.1 eV, so beside a steep edge they take in its tail.", "The rest of the states lies in shells that aren't named, such as most elements' outer s, or in no orbital, as between the atoms. Most metals' empty p shells aren't projected on, so their neighbours' counts and shares take in part of that weight.", "These states are calculated without spin–orbit coupling, which would split Bi 6p.", "The remaining notes are on the crystal's structure and ground state.", "Without a U, r²SCAN+rVV10 can turn an insulating oxide or halide with moments into a metal.", "r²SCAN+rVV10 can give a metal moments that are too large, or that the real one lacks, and can choose the wrong order."], "caution": "The crystal's structure or ground state is in some doubt; see the notes after the results.", "values": {"filled_shells": {"Ag 4d": {"electrons_per_atom": 9.7, "centre_eV": -2.65, "lower_mark_eV": -4.2, "upper_mark_eV": -0.9}, "Bi 6s": {"electrons_per_atom": 2.0, "centre_eV": -9.63, "lower_mark_eV": -13.5, "upper_mark_eV": -2.3}, "Bi 6p": {"electrons_per_atom": 1.8, "centre_eV": null, "lower_mark_eV": null, "upper_mark_eV": -1.9}, "Cl 3p": {"electrons_per_atom": 5.5, "centre_eV": -2.63, "lower_mark_eV": -4.5, "upper_mark_eV": -0.9}}, "states_at_the_fermi_level_per_eV_per_atom": 0.47, "mean_states_per_eV_per_atom_in_ranges_from_the_fermi_level": {"−1.5 to 0 eV": 0.85, "−0.3 to 0 eV": 0.66, "0 to 0.3 eV": 0.37, "0 to 1.5 eV": 0.074}, "shares_at_the_fermi_level_percent": {"Cl 3p": 56, "Ag 4d": 40, "Bi 6s": 2, "Bi 6p": 1, "the rest": 2}, "states_at_the_fermi_level_per_eV_per_atom_of_its_element": {"Ag 4d": 0.84, "Bi 6s": 0.064, "Bi 6p": 0.038, "Cl 3p": 0.39}}, "structure": {"cell": {"a": 6.237, "c": 11.998}, "sites": [["Ag", "4e", 0, 0, 0.3333], ["Bi", "2a", 0, 0, 0], ["Cl", "4f", 0.3055, 0.3055, 0], ["Cl", "8j", 0.2969, 0.2969, 0.3286]], "relaxed_in": "r²SCAN+rVV10", "starting_structure": "a calculated one from the Alexandria database"}, "ground_state": {"method": "r²SCAN+rVV10", "program": "our DFT code", "energy_above_hull_meV_per_atom": 29, "magnetic_order": "ferromagnetic", "kind_of_order_is_decided_in_this_method": false}, "notes_on_the_results": {"notes": ["Part of Bi 6p lies far down, among the s bands, which pull its lower mark down to −14.9 eV, and can pull its centre too, which comes out at −5.38 eV, so neither is given as a value.", "Within 1.5 eV of the Fermi level the density of states, per eV and atom and averaged over about 0.1 eV, is highest (2.14) at −1.45 eV. Within 1.5 eV of the Fermi level it is lowest (0.000) at the upper end of that range.", "The remaining notes are on the crystal's structure and ground state.", "The magnetic order is undecided, since the lowest states are too close to rank with confidence."]}, "run_times": {"this_property": ["Our DFT code, r²SCAN+rVV10 single point with density of states (18 atoms, 108 k-points, 726-point k-mesh for the density of states, spin-polarised): 90 s on 16 vCPUs (Intel Xeon)."]}}